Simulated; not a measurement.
{"formula": "CaY3In4", "space_group": "R-3m", "property": "orbital make-up of the electronic states", "method": {"name": "r²SCAN, with Löwdin's projections of the states", "program": "our DFT code", "known_error": "In our tests on 61 crystals, our DFT code and VASP agreed within 0.05 eV on a centre and 1 point on a share nine times in ten, but another choice of orbitals often changes a share by 10 to 60% of itself, and typically moves a centre by 0.1 eV, or by 0.3 for an early metal's d and 0.7 for a metal's p."}, "notes": ["Our DFT code projects the states on free atoms' orbitals, made orthogonal by Löwdin's method, and our own script averages over energy, so counts and shares are approximate.", "A shell's centre is the mean energy of the middle 80% of its filled states, over all its element's atoms, and its marks are the means around their 10% and 90% points. Its count includes its share of the bonds, so a formally empty shell has one too.", "Energies are from the Fermi level, and states are counted down to −17 eV. A shell may have gaps between its marks, so its centre is a mean and needn't be a level. Weight in a distant band can pull a mark far out, and the centre too.", "Densities of states are of both spins, and are converged to about 5%, except beside narrow peaks and in dips. Those at the Fermi level are averaged over about 0.1 eV, so beside a steep edge they take in its tail.", "The rest of the states lies in shells that aren't named, such as most elements' outer s, or in no orbital, as between the atoms. Most metals' empty p shells aren't projected on, so their neighbours' counts and shares take in part of that weight.", "The empty d shell of Ca is projected on for the shares, and not for the counts.", "The d shells of Ca and Y are wide enough to take in part of the neighbours' states, so their weight in the filled states and at the Fermi level can be too high.", "These states are calculated without spin–orbit coupling, which would split In 5p."], "structure": {"cell": {"a": 5.331, "c": 26.16}, "sites": [["Ca", "3a", 0, 0, 0], ["Y", "3b", 0, 0, 0.5], ["Y", "6c", 0, 0, 0.2517], ["In", "6c", 0, 0, 0.1259], ["In", "6c", 0, 0, 0.376]], "relaxed_in": "r²SCAN", "starting_structure": "a calculated one from the Alexandria database"}, "values": {"filled_shells": {"Y 4d": {"electrons_per_atom": 2.1, "centre_eV": -2.09, "lower_mark_eV": -5.7, "upper_mark_eV": -0.3}, "In 5s": {"electrons_per_atom": 1.3, "centre_eV": -5.85, "lower_mark_eV": -7.3, "upper_mark_eV": -3.1}, "In 5p": {"electrons_per_atom": 2.3, "centre_eV": -2.17, "lower_mark_eV": -5.2, "upper_mark_eV": -0.7}}, "states_at_the_fermi_level_per_eV_per_atom": 0.5, "mean_states_per_eV_per_atom_in_ranges_from_the_fermi_level": {"−1.5 to 0 eV": 0.51, "−0.3 to 0 eV": 0.42, "0 to 0.3 eV": 0.61, "0 to 1.5 eV": 1.02}, "shares_at_the_fermi_level_percent": {"Y 4d": 55, "In 5p": 24, "Ca 3d": 11, "In 5s": 5, "the rest": 5}, "states_at_the_fermi_level_per_eV_per_atom_of_its_element": {"Ca 3d": 0.43, "Y 4d": 0.72, "In 5s": 0.053, "In 5p": 0.24}}, "ground_state": {"method": "r²SCAN", "program": "our DFT code", "energy_above_hull_meV_per_atom": 19, "magnetic_order": "none"}, "notes_on_the_results": {"notes": ["Within 1.5 eV of the Fermi level the density of states, per eV and atom and averaged over about 0.1 eV, is highest (1.61) at +1.25 eV. Within 1.5 eV of the Fermi level it is lowest (0.39) at −0.15 eV."]}, "run_times": {"this_property": ["Our DFT code, r²SCAN single point with density of states, 2 runs (8 atoms, 8×8×8 k-mesh, 15×15×15 k-mesh for the density of states): 27 to 36 s each on 16 vCPUs.", "Of these, the runs added for the analysis of the shells (methods run: r²SCAN) used 9.6 vCPU-minutes.", "Of these, the runs added for the analysis of the Fermi level (methods run: r²SCAN) used 7.2 vCPU-minutes.", "A calculation may also rest on runs that weren't added for it."]}}